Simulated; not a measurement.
{"fragment": "CCHCHCHCCHCHC", "formula": "C8H5", "covered_by": "I*, 3 in the cell, or 3.0 a nm²", "face": "Rh(111)", "about": "Part of a network of reactions for the thermal atomic layer deposition of Rh on itself. The slab was cut from the crystal at rev-vdW-DF2's lattice (a = 3.811 Å), and is 6.6 Å thick, with its lowest 50% of atoms held. In rev-vdW-DF2's tests of this slab with Cl, CO and an adatom, a finer k-mesh than the energies' moved an energy of adsorption by up to 0.01 eV (0.6%), a wider cell (where the site was the same) by 0.04 eV (2.1%), and more held layers by 0.06 eV (3.0%), where the percentages are of those energies' mean size. The clean slab has no moment in rev-vdW-DF2, but r²SCAN+rVV10 has a magnetic state that is 3 meV an atom lower, which isn't used.", "method": "Plane-wave PAW DFT in our DFT code. rev-vdW-DF2 made the structures and vibrations, from starts that learned potentials proposed, and r²SCAN+rVV10, optB88-vdW and RPBE are single points on those structures. optB88-vdW is close kin to rev-vdW-DF2, so their agreement shows little. RPBE has no dispersion, so it binds large fragments too weakly, to the slab and to each other. A star marks what is adsorbed. Energies are electronic, with no zero-point energy unless they say so. PET-MAD ran with D3 dispersion. The slab is Rh64, with its lowest 32 atoms held, in a cell of 1.01 nm² by 22.5 Å, with a dipole correction. Its k-mesh is 2×2 shifted for structures and 3×3 shifted for energies, which are extrapolated from a Gaussian smearing of 0.2 eV. Each energy had a search for lower electronic states. rev-vdW-DF2's also tested for a magnet, and the other methods have spin only where it found one. In a bond or a structure the slab's atoms are marked (s) and the layer's (l), and z is from the slab's highest atom under the layer alone. Atoms count as bonded within 1.22 times the sum of their covalent radii plus 0.1 Å, and hollows of different stacking aren't told apart. Wavenumbers are with the slab held still, so by the reduced mass the stretch of a bond to one of its atoms is too low, by up to about half where that atom is much the lighter. The layer is held still too, so the stretch of a heavy atom's bond to one of its light atoms can be several times too low. The layer's copies are spectators, and whatever the equation names is added to them. Every structure has that same count, which stay whole on the slab but are arranged anew, and its energy is taken against the layer alone, as its own search arranged it, which needn't be the lowest way. What is added can squeeze the spectators into the rest of a small cell, which can cost more than on a wide face at this coverage. Only a metal atom that is added, bare or in a complex, may bond to spectators, and not if one of its ligands is their like. Any other bond to one counts as another species, and so as another step. Whether such a layer would form, or last at a process's temperature, isn't tested here.", "the_layer_alone_in_rev-vdW-DF2": {"copies_by_their_bonds": {"I to 3 Rh": 3}}, "known_errors": ["Against 9 binding energies of H, O and small molecules on Ru, Rh and Ir, derived from measurements, the mean absolute error was 0.33 eV (29% of the mean size) in rev-vdW-DF2, 0.49 (43%) in r²SCAN+rVV10, 0.33 (29%) in optB88-vdW and 0.29 (25%) in RPBE. In rev-vdW-DF2, all of them were too strong. RPBE's error is mostly that of NH₃ and two alkanes, which it binds too weakly or not at all. In rev-vdW-DF2, 7 differences between them of over 0.2 eV (0.61 on average) were 25% off, and 100% had the right sign. So rev-vdW-DF2 missed our pass mark (0.2 eV and 25%, with differences under 50% off and 85% right in sign). Trends between faces are barely tested. No measured case had a halogen, a precursor or a large ligand, or was on Mo or a compound.", "That check is of clean faces. Among spectators only two values were checked, water's binding among O on Ru and CO's barrier to burning among O on Rh (with 0.44 of a layer, against the measured 0.5), and the mean absolute error was 0.18 eV (20% of the mean size) in rev-vdW-DF2, 0.33 (37%) in r²SCAN+rVV10, 0.18 (21%) in optB88-vdW and 0.27 (30%) in RPBE. These are too few for a pass.", "A lower arrangement may exist. A fragment that is no step's reactant has seldom had such a start.", "Of 161 random states and tops on covered faces, a search twice as long from another seed found one lower by over 0.1 eV for 29 (18%), by 1.12 eV at most, and only a higher one for 25. It found one for 1 of the 2 that had none.", "In 14 random cases with no spin in the narrower cells, VASP's r²SCAN+rVV10 gave the saddles' heights over their two ends within 0.008 eV of this program's on average (1.0% of their mean size), and 0.04 eV at worst."], "search": "The learned potential PET-MAD relaxed 72 starts, and then 32 changes to the lowest. Some were set aside, as it broke up (22 starts); it bonded to a spectator (6 starts). Another learned potential relaxed the lowest again. DFT relaxed 5 of the proposed structures.", "reaction": "8 CH4(g) → CCHCHCHCCHCHC* + 13.5 H2(g)", "its_energy_eV": {"covered": {"rev-vdW-DF2": 8.22, "r²SCAN+rVV10": 9.02, "optB88-vdW": 8.44, "RPBE": 11.57, "range": "3.35 eV, 36% of their mean size (0.80 eV without RPBE)", "signs": "agree"}, "clean": {"rev-vdW-DF2": 7.41, "r²SCAN+rVV10": 8.14, "optB88-vdW": 7.66, "RPBE": 10.43}}, "rise_from_the_clean_face_eV": {"rev-vdW-DF2": 0.81, "r²SCAN+rVV10": 0.88, "optB88-vdW": 0.78, "RPBE": 1.13, "range": "0.35 eV, 39% of their mean size (0.10 eV without RPBE)", "signs": "agree"}, "in_rev-vdW-DF2": {"bonded": "C to 3 Rh (×2); C to 1 Rh (×5); C to 2 Rh", "bonded_on_the_clean_face": "C to 3 Rh (×2); C to 1 Rh (×5); C to 2 Rh", "bonds_to_the_slab_Å": {"C1–Rh(s)": [1.95, 1.99, 2.03], "C2–Rh(s)": [2.15], "C4–Rh(s)": [2.2], "C6–Rh(s)": [2.05, 2.12], "C7–Rh(s)": [2.17], "C9–Rh(s)": [2.4], "C11–Rh(s)": [2.17], "C13–Rh(s)": [1.95, 1.98, 2.05]}, "own_bonds_Å": {"C1–C2": 1.41, "C2–C4": 1.49, "C4–C6": 1.42, "C6–C7": 1.45, "C7–C9": 1.42, "C9–C11": 1.45, "C11–C13": 1.43}, "bader_charge_e": -0.86, "bader_charges_e": {"C1": -0.34, "C2": -0.05, "C4": -0.06, "C6": -0.17, "C7": -0.07, "C9": -0.05, "C11": -0.06, "C13": -0.33}, "work_function_eV": {"the_layer_alone": 4.59, "with_it": 4.27}, "wavenumbers_cm-1": "162 220 255 286 316 355 410 435 451 475 486 508 527 546 579 599 752 773 775 805 843 908 941 997 1057 1142 1148 1155 1171 1305 1318 1331 1387 1420 2952 2995 3007 3040 3081", "to_the_nearest_spectators_Å": ["H3–I(l) 2.87", "C1–I(l) 3.18", "H5–I(l) 3.22"], "structure_Å": "C1 0.00 0.00 1.25; C2 -0.79 0.89 2.02; H3 -1.56 0.53 2.71; C4 -0.39 2.32 2.11; H5 0.42 2.59 2.81; C6 -1.29 3.34 1.70; C7 -1.23 4.71 2.18; H8 -0.34 5.03 2.73; C9 -2.39 5.51 2.31; H10 -2.28 6.47 2.82; C11 -3.75 5.05 2.09; H12 -4.55 5.52 2.67; C13 -4.00 3.92 1.26; Rh(s) 1.42 0.76 0.08; Rh(s) -1.36 0.77 -0.05; Rh(s) 0.03 -1.57 0.09; Rh(s) 0.06 3.08 0.09; Rh(s) -2.60 3.08 0.15; Rh(s) -1.30 5.50 0.16; Rh(s) -4.00 5.52 -0.02; Rh(s) -5.33 3.12 0.07; I(l) -4.03 -0.84 2.21; I(l) 3.00 0.16 2.28; I(l) 2.82 4.64 2.18"}, "run_times": ["a search for a fragment's layers with the learned potential PET-MAD (74 atoms): 710 s on 16 vCPUs (AMD EPYC).", "anneals by molecular dynamics, and relaxations with a learned potential, and not DFT (67 atoms): 91 s on one shared H100.", "relaxations with a learned potential, and not DFT, 2 runs (67 to 80 atoms): 1 s each on one shared H100.", "rev-vdW-DF2 relaxation of a slab in our DFT code, 10 runs (67 to 80 atoms): 32 to 210 s each on 16 vCPUs (AMD EPYC, Intel Xeon).", "rev-vdW-DF2 single point on a slab in our DFT code, with a search for lower electronic states, 4 runs (67 to 80 atoms): 73 to 322 s each on 16 vCPUs (AMD EPYC, Intel Xeon).", "a search for a fragment's poses with the learned potential PET-MAD (77 atoms): 469 s on 16 vCPUs (AMD EPYC).", "a search for a fragment's poses among spectators with the learned potential PET-MAD (80 atoms): 501 s on 16 vCPUs (AMD EPYC).", "r²SCAN+rVV10 single point on a slab in our DFT code, with a search for lower electronic states, 2 runs (67 to 80 atoms): 119 to 231 s each on 16 vCPUs (AMD EPYC).", "optB88-vdW single point on a slab in our DFT code, with a search for lower electronic states, 2 runs (67 to 80 atoms): 34 to 106 s each on 16 vCPUs (AMD EPYC, Intel Xeon).", "RPBE single point on a slab in our DFT code, with a search for lower electronic states, 2 runs (67 to 80 atoms): 30 to 56 s each on 16 vCPUs (AMD EPYC, Intel Xeon).", "rev-vdW-DF2 force constants of an adsorbate by finite differences in our DFT code, 3 runs (80 atoms): 467 to 538 s each on 16 vCPUs (AMD EPYC, Intel Xeon)."]}